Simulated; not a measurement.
{"material": "P4₂/mnm TaO₂(100) on Pm-3m Ti₃AlC(111)", "family": "joints between two conductors", "design": {"substrate": "Ti3AlC", "film": "TaO2", "fit": 1}, "method": "One abrupt interface between two stoichiometric slabs in vacuum, at 0 K, with the film strained to the substrate. Indices are on the axes of each space group's standard setting. Each crystal was relaxed beforehand in r²SCAN+rVV10 in VASP. The learned potential PET-MAD ranked its faces and endings, and with D3 chose the arrangement, and but for magnetic metals and some other magnets set the film's thinning and inner displacements and each slab's far face, which DFT holds as they are. r²SCAN+rVV10 in our DFT code (PAW, 480 eV, dipole correction) relaxed up to 6 Å on each side of the interface, and the same atoms of each slab alone, for up to three pairs of endings. The values are those of the pair with the highest work of separation less the cost of its two cuts, which is the potential's less what the bare slabs gain in DFT.", "check_against_measurements": {"summary": "The works were compared with published values for 30 pairs. The 6 pairs of solid elements, whose values rest on estimated surface energies, were 0.27 J/m² off (root mean square), but the 24 of a metal on a carbide, nitride or boride, mostly measured as liquid drops and then raised by 28% (the median by which the solid metals' calculated surface energies exceed their liquids' measured surface tensions), were 1.3 J/m² too high on average, and their differences hardly beat predicting none (1.15 against 1.26 J/m²). The work functions of 41 faces, nearly all of elements, were 0.31 eV off, and 0.11 eV too low on average. Works between other compounds, and the distance, are unchecked. About a fifth of the library was added after this comparison: most of its magnets, ordered alloys and semimetals, every crystal of over 24 atoms, and those with Pr, Nd or a noble gas.", "properties": {"work of separation": {"bar": "missed, with an error in a change of 1.18 J/m², against a bar of 0.45 and 1.44 for predicting no change", "least_change_taken_as_resolved": "1.45 J/m²"}, "contact potential": {"bar": "missed, with an error in a change of 0.41 eV, against a bar of 0.30 and 0.82 for predicting no change", "least_change_taken_as_resolved": "0.45 eV"}}}, "warnings": ["Nothing tests whether the two crystals would react, or whether this interface could be grown. Other faces, endings or oxygen contents can give very different values."], "substrate": {"formula": "Ti3AlC", "space_group": "Pm-3m", "lattice_lengths_A": [4.163, 4.163, 4.163], "face": "(111)", "cells_in_the_ending": 1, "outer_planes_before_relaxing": "C, Ti₃Al at 1.2 Å, C at 2.4 Å", "bare_work_function_eV": 5.41}, "film": {"formula": "TaO2", "space_group": "P4_2/mnm", "lattice_lengths_A": [4.948, 4.948, 2.853], "face": "(100)", "cells_in_the_ending": 1, "outer_planes_before_relaxing": "O, Ta at 1.1 Å, O at 2.1 Å, O at 2.5 Å", "note": "The lattice lengths are the unstrained crystal's, and the bare levels the strained film's.", "bare_work_function_eV": 4.2}, "fit": "2 cells of TaO₂(100) on 1 of Ti₃AlC(111), with [01-1] along [10-1], in 30.0 Å² and 55 atoms; the film is strained by +3.2% and +3.0% in the plane and −4.7% along its normal", "values": {"work_of_separation_J_per_m2": 3.04, "shortest_distance_across_A": 1.98, "contact_potential_eV": -1.22}, "standard_errors": {"contact_potential_eV": 0.47, "shortest_distance_across_A": 0.03}, "definitions": {"work_of_separation_J_per_m2": "The energy to part the interface into two relaxed slabs, with the film still strained.", "shortest_distance_across_A": "The shortest distance between an atom of the substrate and one of the film.", "contact_potential_eV": "The film's work function less the substrate's, on the bare faces that join.", "standard_errors": "Rough allowances for tied endings, a field in a slab, charge in r²SCAN's bands or a semimetal's gap on the k-mesh. They aren't statistical, and leave out the method's own error."}, "search": ["the learned potential PET-MAD, with D3's dispersion, relaxed 32 placings of 2 pairs of endings, and has a work of separation of 3.29 J/m² for this one", "Ti₃AlC ends, before relaxing and in one cell of its face, in C, Ti₃Al at 1.2 Å, C at 2.4 Å", "TaO₂ ends, before relaxing and in one cell of its face, in O, Ta at 1.1 Å, O at 2.1 Å, O at 2.5 Å"], "other_endings": ["in the same DFT with Ti₃AlC ending in Ti₃Al, C at 1.2 Å, Ti₃Al at 2.4 Å, which ranks 0.01 J/m² behind: contact potential −0.28 eV and work of separation 3.04 J/m² (its joined cell's furthest atom, of Ti, moved 0.75 Å)", "another pair of endings ties with the first, in this ranking or in the potential's alone, so its values could have come first"], "bonding": "shortest distance across 1.98 Å (O–Ti, the film's atom first); contacts within 1.17 times their covalent radii and 0.7 Å of both atoms' shortest: O–Ti 13.3 per nm² at 1.98–2.16 Å, Ta–C 3.3 per nm² at 2.01 Å", "structure": {"cell_A": [[5.887, 0.0, 0.0], [-2.944, 5.099, 0.0], [0.0, 0.0, 35.84]], "symbols": "Ti Ti Ti Al C Ti Ti Ti Al C Ti Ti Ti Al C Ti Ti Ti Al C Ti Ti Ti Al C O Ta O O Ta O O Ta O O Ta O O Ta O O Ta O O Ta O O Ta O O Ta O O Ta O", "substrate_atoms": 25, "positions_from_the_learned_potential_A": [[-1.44, 4.24, 6.7], [0.0, 1.73, 6.69], [1.45, 4.24, 6.69], [2.95, 1.7, 6.53], [-0.0, 0.0, 7.81], [4.42, 0.85, 9.02], [2.95, 3.4, 9.02], [1.47, 0.85, 9.02], [0.0, 3.4, 8.99], [2.94, 1.7, 10.21], [1.47, 2.55, 11.39], [2.94, -0.0, 11.39], [-1.47, 2.55, 11.39], [0.0, -0.0, 11.39], [-0.01, 3.39, 12.59], [-1.41, 4.26, 13.88], [0.05, 1.73, 13.86], [1.5, 4.26, 13.7], [2.96, 1.71, 13.73], [2.9, 5.08, 15.01], [4.22, 0.73, 16.16], [2.74, 3.31, 16.15], [1.09, 0.63, 16.61], [0.05, 3.42, 16.08], [2.66, 1.57, 17.16], [2.64, 3.28, 29.31], [3.67, 2.18, 28.08], [-0.45, 1.49, 27.28], [2.38, 1.43, 26.9], [0.75, 2.19, 25.78], [0.54, 0.37, 24.78], [2.06, 2.94, 24.51], [3.67, 2.17, 23.42], [-0.59, 1.43, 22.4], [2.34, 1.41, 22.2], [0.79, 2.11, 21.05], [0.51, 0.37, 19.99], [2.08, 2.93, 19.75], [3.75, 2.1, 18.69], [-0.43, 1.44, 17.73], [4.12, 0.73, 29.31], [2.2, 4.73, 28.08], [-1.92, 4.04, 27.28], [0.91, 3.98, 26.9], [-0.72, 4.74, 25.78], [-0.93, 2.92, 24.78], [3.53, 0.39, 24.51], [2.2, 4.72, 23.42], [-2.06, 3.94, 22.41], [0.84, 3.95, 22.11], [-0.83, 4.81, 21.08], [-0.8, 3.0, 20.11], [3.49, 0.38, 19.83], [2.07, 4.72, 18.71], [-2.08, 4.01, 17.8]], "relaxed_positions_A": [[-1.44, 4.24, 6.7], [0.0, 1.73, 6.69], [1.45, 4.24, 6.69], [2.95, 1.7, 6.53], [-0.0, 0.0, 7.81], [4.42, 0.85, 9.02], [2.95, 3.4, 9.02], [1.47, 0.85, 9.02], [0.0, 3.4, 8.99], [2.94, 1.7, 10.21], [1.47, 2.55, 11.39], [2.94, 0.0, 11.39], [-1.47, 2.55, 11.39], [0.0, 0.0, 11.39], [-0.02, 3.39, 12.61], [-1.44, 4.25, 13.9], [0.05, 1.68, 13.84], [1.52, 4.25, 13.73], [2.96, 1.69, 13.74], [2.9, 5.08, 15.07], [4.2, 0.69, 16.2], [2.73, 3.31, 16.19], [1.07, 0.63, 16.7], [0.03, 3.36, 16.01], [2.68, 1.56, 17.2], [2.7, 3.36, 29.38], [3.73, 2.26, 28.15], [-0.39, 1.57, 27.35], [2.44, 1.51, 26.96], [0.81, 2.27, 25.85], [0.6, 0.44, 24.85], [2.12, 3.02, 24.58], [3.73, 2.25, 23.49], [-0.54, 1.49, 22.45], [2.38, 1.49, 22.3], [0.86, 2.2, 21.09], [0.64, 0.49, 19.96], [2.12, 3.02, 19.79], [3.82, 2.13, 18.76], [-0.38, 1.58, 17.67], [4.17, 0.81, 29.38], [2.25, 4.81, 28.15], [-1.86, 4.12, 27.35], [0.97, 4.06, 26.96], [-0.67, 4.82, 25.85], [-0.88, 2.99, 24.85], [3.59, 0.47, 24.58], [2.26, 4.8, 23.49], [-2.01, 4.02, 22.47], [0.92, 4.03, 22.2], [-0.77, 4.9, 21.14], [-0.78, 3.06, 20.17], [3.57, 0.42, 19.91], [2.18, 4.84, 18.78], [-2.05, 4.02, 17.78]], "largest_force_eV_per_A": 0.045}, "run_times": ["structure search with the learned potential PET-MAD and D3 (55 atoms): 151 s on 16 vCPUs (AMD EPYC).", "r²SCAN+rVV10 relaxation of a slab in our DFT code, 5 runs (25 to 55 atoms): 23 to 425 s each on 16 vCPUs (AMD EPYC, Intel Xeon).", "r²SCAN+rVV10 single point of a slab in our DFT code, 5 runs (25 to 55 atoms): 13 to 84 s each on 16 vCPUs (AMD EPYC, Intel Xeon)."]}